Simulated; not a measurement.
{"formula": "CmPSe4", "space_group": "P-1", "property": "band gap", "method": {"name": "HSE06, without phonons or spin–orbit coupling, but for the values that name the coupling", "program": "dft", "known_error": "We have no test on such magnets, and in our tests on four magnetic dioxides of actinides HSE06 missed the measured gap by 0.3 eV on average."}, "notes": ["HSE06's band edges were sought on its k-mesh, at points where the ground state's bands lie at or near their edges, and where its own levels pointed to a narrower gap. So a place that symmetry doesn't fix is usually taken from those bands, and is only rough.", "That is with the moments along c, and is only an estimate, since a magnet's band edges may be other states in the two methods.", "Coordinates of k are in the reciprocal axes of the conventional cell.", "The remaining notes are on the crystal's structure and ground state.", "Nearly all the compounds of Cm from which the hull is built are copies of like elements' compounds, so a missing competing phase is likelier than usual.", "r²SCAN+rVV10 can choose the wrong magnetic order, or give one to a crystal that really has none."], "structure": {"cell": {"a": 6.857, "b": 6.722, "c": 7.219, "alpha": 87.32, "beta": 86.64, "gamma": 84.91}, "sites": [["Cm", "2i", 0.2166, 0.2085, 0.0642], ["P", "2i", 0.2411, 0.6985, 0.2085], ["Se", "2i", 0.0216, 0.0911, 0.7333], ["Se", "2i", 0.2364, 0.6263, 0.9097], ["Se", "2i", 0.2561, 0.4339, 0.3906], ["Se", "2i", 0.4828, 0.8898, 0.2487]], "relaxed_in": "r²SCAN+rVV10", "starting_structure": "a guess, made by putting other elements into another crystal's structure, with its cell estimated from like compounds, by learned potentials and a fit to DFT's volumes"}, "values": {"band_gap_eV": 2.04, "gap_type": "indirect", "valence_top_at": "zone-boundary point k = (0, 0, 0.5)", "conduction_bottom_at": "near k = (0, 0.06, 0.29)", "least_direct_gap_eV": 2.07, "least_direct_gap_at": "near k = (0, 0.09, 0.37)", "band_gap_with_spin_orbit_eV": 2.02}, "ground_state": {"method": "r²SCAN+rVV10", "program": "dft", "energy_above_hull_meV_per_atom": 0, "band_gap_eV": 1.5, "band_gap_with_spin_orbit_eV": 1.49, "magnetic_order": "antiferromagnetic"}, "notes_on_the_results": {"notes": ["At their nearest, the two edges' k-points lie 0.19 Å⁻¹ apart.", "The gap with spin–orbit coupling is HSE06's, less the 0.02 eV that the coupling takes from the gap in r²SCAN+rVV10 on this structure."]}, "run_times": {"this_property": ["HSE06 single point with band energies (12 atoms, 3×3×3 k-mesh, bands at 9 k-points, spin-polarised): 10 min on 16 vCPUs (Intel Xeon)."]}}